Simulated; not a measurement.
{"formula": "KAg3ZrS4", "space_group": "P-43m", "property": "orbital make-up of the electronic states", "method": {"name": "r²SCAN+rVV10, with Löwdin's projections of the states", "program": "our DFT code", "known_error": "In our tests on 61 crystals, our DFT code and VASP agreed within 0.05 eV on a centre and 1 point on a share nine times in ten, but another choice of orbitals often changes a share by 10 to 60% of itself, and typically moves a centre by 0.1 eV, or by 0.3 for an early metal's d and 0.7 for a metal's p."}, "notes": ["Our DFT code projects the states on free atoms' orbitals, made orthogonal by Löwdin's method, and our own script averages over energy, so counts and shares are approximate.", "A shell's centre is the mean energy of the middle 80% of its filled states, over all its element's atoms, and its marks are the means around their 10% and 90% points. Its count includes its share of the bonds, so a formally empty shell has one too.", "Energies are from the valence-band top, and states are counted down to −12 eV, or −17 for K 3p, Zr 4d and S 3p. A shell may have gaps between its marks, so its centre is a mean and needn't be a level. Weight in a distant band can pull a mark far out, and the centre too.", "The shares of the highest filled and the lowest empty state are means over any states that are degenerate with them. Those within 0.3 eV can differ, since a flatter band nearby can outweigh that state.", "The remaining notes are on the crystal's structure and ground state.", "r²SCAN+rVV10 puts Cu's and Ag's filled d levels too high, so such a compound's gap is typically 0.6 to 1.1 eV too narrow, and can close."], "caution": "Some of these results are doubtful; see the notes after them.", "structure": {"cell": {"a": 6.224}, "sites": [["K", "1a", 0, 0, 0], ["Ag", "3c", 0, 0.5, 0.5], ["Zr", "1b", 0.5, 0.5, 0.5], ["S", "4e", 0.2764, 0.2764, 0.2764]], "relaxed_in": "r²SCAN+rVV10", "starting_structure": "a calculated one from the Open Quantum Materials Database"}, "values": {"filled_shells": {"K 3p": {"electrons_per_atom": 6.0, "centre_eV": -13.27, "lower_mark_eV": -13.4, "upper_mark_eV": -12.5}, "Ag 4d": {"electrons_per_atom": 9.8, "centre_eV": -3.26, "lower_mark_eV": -4.4, "upper_mark_eV": -1.5}, "Zr 4d": {"electrons_per_atom": 2.9, "centre_eV": null, "lower_mark_eV": null, "upper_mark_eV": -1.5}, "S 3p": {"electrons_per_atom": 4.8, "centre_eV": -2.6, "lower_mark_eV": -4.4, "upper_mark_eV": -0.5}}, "shares_within_0.3_eV_of_the_valence_band_top_percent": {"S 3p": 68, "Ag 4d": 29, "the rest": 3}, "shares_within_0.3_eV_of_the_conduction_band_bottom_percent": {"S 3p": 5, "Zr 4d": 3, "Ag 4d": 1, "the rest": 92}, "shares_of_the_highest_filled_state_percent": {"S 3p": 69, "Ag 4d": 29, "the rest": 2}, "shares_of_the_lowest_empty_state_percent": {"S 3p": 2, "the rest": 98}}, "ground_state": {"method": "r²SCAN+rVV10", "program": "our DFT code", "energy_above_hull_meV_per_atom": 75, "magnetic_order": "none"}, "notes_on_the_results": {"notes": ["Part of Zr 4d lies far down, among the s bands, which pull its lower mark down to −8.8 eV, and can pull its centre too, which comes out at −2.97 eV, so neither is given as a value.", "The highest energy at which K 3p holds most of the states is −13.30 eV, and the next band begins 0.45 eV above that.", "The rest of the states lies in shells that aren't named, such as most elements' outer s, or in no orbital, as between the atoms. At the conduction-band bottom it is so large that the named shells are a poor description. Most metals' empty p shells aren't projected on, so their neighbours' counts and shares take in part of that weight."]}, "run_times": {"this_property": ["Our DFT code, r²SCAN+rVV10 single point with density of states (9 atoms, 4×4×4 k-mesh, 9×9×9 k-mesh for the density of states): 7 s on 16 vCPUs (Intel Xeon)."]}}